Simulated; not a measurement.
{"formula": "SmCrB4", "space_group": "Pbam", "property": "band gap", "method": {"name": "HSE06, without phonons or spin–orbit coupling", "program": "our DFT code", "known_error": "In our tests HSE06 closed several narrow gaps, of up to 0.3 eV, and an optical one of 0.75 eV. A zero can also be false where the real crystal has a lower symmetry."}, "notes": ["The remaining notes are on the crystal's structure and ground state.", "Sm is calculated as trivalent, with its 4f electrons held in the core, so their moment and levels are left out. Its PAW file is pslibrary's, regenerated with an added f projector that was set by agreement with VASP.", "r²SCAN can give a metal moments that are too large, or that the real one lacks, and can choose the wrong order."], "values": {"band_gap_eV": 0.0}, "structure": {"cell": {"a": 6.007, "b": 11.62, "c": 3.521}, "sites": [["Sm", "4g", 0.1228, 0.1515, 0], ["Cr", "4g", 0.1252, 0.4176, 0], ["B", "4h", 0.0254, 0.6894, 0.5], ["B", "4h", 0.112, 0.5457, 0.5], ["B", "4h", 0.14, 0.9675, 0.5], ["B", "4h", 0.2206, 0.8163, 0.5]], "relaxed_in": "r²SCAN", "starting_structure": "a calculated one from the Materials Project"}, "ground_state": {"method": "r²SCAN", "program": "our DFT code", "energy_above_hull_meV_per_atom": 0, "band_gap_eV": 0.0, "magnetic_order_without_4f_moments": "antiferromagnetic"}, "notes_on_the_results": {"notes": ["The valence and conduction bands overlap, by at least 0.44 eV."]}, "run_times": {"this_property": ["Our DFT code, HSE06 single point with band energies (24 atoms, 64 k-points, bands at 5 k-points, spin-polarised): 14 min on 16 vCPUs (AMD EPYC).", "Our DFT code, HSE06 single point (24 atoms, 64 k-points, spin-polarised): 6.1 min on 16 vCPUs (AMD EPYC).", "Together these used 5.4 vCPU-hours."]}}